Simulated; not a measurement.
{"formula": "Al2CO", "space_group": "R-3m", "property": "elastic stiffness", "method": {"name": "r²SCAN, from the stresses under strains of about 1% with the atoms relaxed, at 0 K", "program": "dft", "known_error": "In our tests of r²SCAN on semiconductors and insulators without moments, the bulk modulus was typically 6% from the measured one (167 crystals), and the shear modulus 4%, mostly too high (57)."}, "notes": ["The constants are the independent ones, in Voigt's notation, with x along a and y in the plane of a and b.", "The first three moduli are a polycrystal's, as Hill's means of Reuss's and Voigt's bounds, and they give the sound speeds and the Debye temperature. The hydrostatic bulk modulus is a single crystal's, in the limit of zero pressure. The minimum conductivity is Cahill's estimate of what vibrations alone would carry in the same solid fully disordered, at high temperature, and isn't the crystal's.", "An elastically stable crystal can still have unstable vibrations.", "The remaining notes are on the crystal's structure and ground state.", "The gap in r²SCAN is typically 20 to 30% too narrow, by our tests."], "values": {"bulk_modulus_GPa": 204, "shear_modulus_GPa": 137, "young_modulus_GPa": 335, "poisson_ratio": 0.23, "elastically_stable": true, "elastic_constants_GPa": {"C11": 406, "C12": 126, "C13": 84.1, "C33": 432, "C44": 117, "C14": 3.1}, "density_g_per_cm3": 3.44, "hydrostatic_bulk_modulus_GPa": 204, "bulk_modulus_bounds_GPa": [204, 204], "shear_modulus_bounds_GPa": [135, 138], "universal_anisotropy_index": 0.12, "bulk_over_shear_modulus": 1.49, "young_moduli_along_x_y_z_GPa": [359, 359, 405], "linear_compressibilities_along_x_y_z_per_TPa": [1.61, 1.61, 1.69], "longitudinal_sound_speed_km_per_s": 10.6, "transverse_sound_speed_km_per_s": 6.31, "mean_sound_speed_km_per_s": 6.98, "debye_temperature_K": 968, "minimum_lattice_thermal_conductivity_W_per_m_K": 2.8}, "measured": ["Measured on Al2CO (wurtzite, P63mc): density 3.09 g/cm³ (X-ray density).", "Measured on Al2CO (wurtzite type, P63mc): density 3.09 g/cm³ (X-ray density, x-ray diffraction)."], "structure": {"cell": {"a": 3.063, "c": 29.256}, "sites": [["Al", "3a", 0, 0, 0], ["Al", "3b", 0, 0, 0.5], ["Al", "6c", 0, 0, 0.2374], ["C", "6c", 0, 0, 0.1225], ["O", "6c", 0, 0, 0.3019]], "relaxed_in": "r²SCAN", "starting_structure": "a calculated one from the Alexandria database"}, "ground_state": {"method": "r²SCAN", "program": "dft", "energy_above_hull_meV_per_atom": 85, "magnetic_order": "none"}, "run_times": {"this_property": ["r²SCAN relaxation in a fixed cell for the elastic constants, 4 runs (8 atoms, 256 k-points, 4 steps): 7 to 8 s each on 16 vCPUs (AMD EPYC), summing to 31 s."]}}